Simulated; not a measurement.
{"formula": "CdSeO4·H2O", "space_group": "P2_1/c", "property": "Seebeck coefficient against doping and temperature", "of": {"carriers": "holes"}, "method": {"name": "Boltzmann equation at a constant relaxation time, on r²SCAN's bands with spin–orbit coupling", "program": "The DFT code and BoltzTraP2 26.3.1", "known_error": "In our only tests with gaps over 1 eV in r²SCAN, on three oxides and TiCoSb, whose gaps reach 2.2 eV, it fell short of all 14 measured coefficients, typically by a third."}, "notes": ["BoltzTraP2 interpolated the bands from 120 k-points that symmetry leaves distinct, and misses further points near the edges by about 1 meV.", "Each mass is that of one parabolic band with as many holes and the same conductivity or Seebeck coefficient.", "The values without an axis are for grains of all orientations side by side. In so low a symmetry the axes are the conductivity's principal ones, which are found anew at each doping and temperature.", "While one sign of carrier conducts, the coefficient depends on how the relaxation time changes with energy, and not on its length. The second set of values has scattering in proportion to the density of states, which in doped crystals missed measurements by more, nearly always falling short, and sometimes had the wrong sign.", "Doping only moves the Fermi level in the static crystal's bands, which is crude at 10²¹ per cm³. Phonon drag and polarons are left out, and whether the crystal can be so doped or so heated isn't calculated.", "The remaining notes are on the crystal's structure and ground state.", "The gap in r²SCAN is typically 20 to 30% too narrow, by our tests."], "caution": "Some of these results are doubtful; see the notes after them.", "values": {"net_doping_per_cm3": [1e+18, 1e+19, 1e+20, 1e+21], "seebeck_coefficient_microvolt_per_K": {"300 K": [635, 437, 243, 76], "600 K": [726, 528, 331, 144], "900 K": [785, 587, 389, 197]}, "seebeck_coefficient_with_scattering_by_density_of_states_microvolt_per_K": {"300 K": [576, 378, 186, 12], "600 K": [666, 467, 270, 78], "900 K": [724, 526, 327, 132]}, "seebeck_coefficient_by_axis_microvolt_per_K": {"best conducting": {"300 K": [638, 440, 247, 84], "600 K": [728, 529, 332, 144], "900 K": [779, 581, 383, 188]}, "second": {"300 K": [634, 436, 241, 64], "600 K": [723, 525, 328, 143], "900 K": [795, 597, 399, 212]}, "third": {"300 K": [625, 427, 232, 62], "600 K": [723, 525, 328, 148], "900 K": [794, 596, 398, 209]}}, "conductivity_over_relaxation_time_1e18_per_ohm_m_s": {"300 K": [0.0085, 0.084, 0.82, 5.6], "600 K": [0.0046, 0.046, 0.44, 3.4], "900 K": [0.0027, 0.026, 0.26, 2.2]}, "conductivity_over_relaxation_time_by_axis_1e18_per_ohm_m_s": {"best conducting": {"300 K": [0.015, 0.15, 1.5, 11], "600 K": [0.0085, 0.085, 0.83, 6.5], "900 K": [0.0049, 0.049, 0.48, 4.1]}, "second": {"300 K": [0.006, 0.06, 0.58, 3.9], "600 K": [0.0032, 0.032, 0.31, 2.3], "900 K": [0.0018, 0.018, 0.18, 1.5]}, "third": {"300 K": [0.0041, 0.041, 0.39, 2.4], "600 K": [0.0021, 0.021, 0.2, 1.5], "900 K": [0.0012, 0.012, 0.12, 1.0]}}, "fermi_level_below_the_valence_band_top_eV": {"300 K": [-0.13, -0.07, -0.01, 0.09], "600 K": [-0.33, -0.21, -0.09, 0.04], "900 K": [-0.57, -0.39, -0.21, -0.02]}, "conductivity_mass_in_electron_masses": {"300 K": [3.3, 3.3, 3.5, 5.0], "600 K": [6.1, 6.2, 6.3, 8.2], "900 K": [11, 11, 11, 13]}, "seebeck_mass_in_electron_masses": {"300 K": [3.0, 3.0, 3.0, 2.6], "600 K": [3.0, 3.0, 3.0, 2.9], "900 K": [3.2, 3.2, 3.2, 3.1]}, "highest_power_factor_over_relaxation_time_1e10_W_per_m_K2_s": {"300 K": 5.6, "600 K": 7.7, "900 K": 8.6}, "doping_at_that_power_factor_per_cm3": {"300 K": 3e+20, "600 K": 6e+20, "900 K": 1e+21}, "seebeck_coefficient_at_that_power_factor_microvolt_per_K": {"300 K": 170, "600 K": 188, "900 K": 197}, "gap_of_these_bands_eV": 3.43}, "structure": {"cell": {"a": 7.69, "b": 7.693, "c": 8.229, "beta": 120.88}, "sites": [["Cd", "4e", 0.208, 0.237, 0.2586], ["H", "4e", 0.1998, -0.0119, 0.5156], ["H", "4e", 0.4159, 0.0703, 0.6157], ["Se", "4e", 0.2627, 0.6161, 0.5174], ["O", "4e", 0.1092, 0.7246, 1.0012], ["O", "4e", 0.1174, 0.0105, 0.8358], ["O", "4e", 0.2704, 0.101, 0.5406], ["O", "4e", 0.343, 0.5065, 0.7169], ["O", "4e", 0.4576, 0.6958, 0.5142]], "relaxed_in": "r²SCAN", "starting_structure": "a measured one from the Crystallography Open Database"}, "ground_state": {"method": "r²SCAN", "program": "dft", "energy_above_hull_meV_per_atom": 0, "magnetic_order": "none"}, "notes_on_the_results": {"notes": ["The bands have a gap of 3.43 eV, against a gap of 3.43 eV without spin–orbit coupling.", "Within 0.3 eV of their top, the valence bands have maxima at Γ (one valley), at the zone-boundary point k = (0, 0, 0.5) (one valley, 0.14 eV lower), at the zone-boundary point k = (0.5, 0.5, −0.5) (one valley, 0.15 eV lower), at the zone-boundary point k = (0.5, 0, 0) (one valley, 0.22 eV lower) and further off at other points. Here k is in the reciprocal axes of the conventional cell. Valleys with a barrier of under 15 meV between them count as one.", "The highest power factor is sought among the dopings of 10¹⁷ to 10²¹ per cm³ that give the coefficient the carriers' own sign, and leave the Fermi level within 0.5 eV of the gap. At 900 K it is still rising at one of those limits."]}, "run_times": {"this_property": ["r²SCAN+SOC single point with band energies, 3 runs (36 atoms, 3×3×3 k-mesh): from 34 s (bands at 32 k-points) to 38 s (bands at 41 k-points) on 16 vCPUs, summing to 1.8 min.", "BoltzTraP2, band interpolation and Boltzmann transport (36 atoms, 19 bands, 120 irreducible k-points): 7 s on 4 vCPUs (AMD EPYC).", "BoltzTraP2, band interpolation and search for valleys (36 atoms, 19 bands, 120 irreducible k-points): 2 s on 4 vCPUs (AMD EPYC).", "Together these used 29 vCPU-minutes."]}}